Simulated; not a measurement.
{"material": "amorphous Si₁₀Te₉₀ oxide", "nominal_atomic_percent": {"O": 66.67, "Si": 3.33, "Te": 30.0}, "how_its_cells_were_made": "The learned potential PET-MAD-S 1.6 cooled 6 melts of about 100 atoms (starting temperature 2600 to 3200 K) at 58 to 70 K/ps, with its pressure corrected to DFT's, to 45% of their starting temperature, and then to 300 K in a few ps. VASP, in r²SCAN+rVV10 without spin, then relaxed each glass's atoms and volume at 0 K. Springs kept the hot anions from pairing. So fast a quench leaves more disorder than a real glass has, and the composition may really crystallise or unmix.", "cell": "Number 4 of 6. One cell's values scatter about the glass's.", "atoms_in_the_cell": {"O": 66, "Si": 3, "Te": 30}, "structure": {"method": "A learned potential's quench, last relaxed in r²SCAN+rVV10 by our DFT code.", "cubic_cell_side_angstrom": 11.556, "positions_angstrom": {"O": [[3.1, 7.5, 2.37], [0.84, 2.16, 5.45], [4.06, 9.82, 3.1], [5.04, 0.55, 2.96], [7.93, 2.26, 8.28], [1.88, 9.11, 4.13], [7.88, 10.29, 11.55], [4.38, 3.93, 11.01], [0.12, 4.81, 9.56], [2.1, 2.59, 3.16], [10.23, 4.86, 2.5], [9.65, 2.29, 2.86], [4.5, 5.93, 6.92], [3.9, 4.5, 3.82], [2.85, 1.63, 10.03], [8.47, 8.78, 2.61], [3.67, 10.54, 8.53], [8.92, 4.79, 9.36], [0.12, 0.63, 2.97], [8.15, 6.12, 3.55], [3.98, 7.78, 5.01], [7.53, 4.8, 6.7], [1.48, 10.78, 1.38], [8.22, 2.18, 5.48], [6.48, 3.87, 4.11], [11.02, 10.13, 8.3], [5.23, 8.58, 1.02], [6.27, 0.77, 7.12], [5.57, 5.78, 2.15], [9.21, 11.17, 3.42], [2.52, 1.41, 1.05], [8.25, 6.09, 0.17], [8.64, 11.12, 7.42], [6.71, 6.38, 8.92], [10.57, 10.43, 11.18], [0.66, 5.19, 0.83], [10.49, 10.45, 5.7], [10.75, 8.75, 3.82], [7.65, 3.9, 1.86], [1.18, 5.75, 6.96], [3.72, 2.27, 5.58], [1.83, 0.42, 7.19], [9.16, 8.69, 9.51], [6.84, 7.41, 6.36], [10.83, 0.97, 7.22], [5.74, 1.37, 9.84], [9.06, 0.85, 10.0], [4.18, 11.18, 5.82], [4.15, 6.49, 9.55], [3.15, 4.14, 8.59], [11.19, 7.33, 8.61], [10.64, 7.53, 0.03], [10.27, 6.87, 5.86], [0.9, 6.65, 4.5], [10.25, 4.43, 7.13], [1.76, 7.57, 0.14], [6.62, 10.53, 4.52], [0.82, 2.82, 8.04], [9.88, 3.57, 0.02], [4.86, 11.16, 0.48], [6.2, 7.9, 3.75], [2.22, 8.13, 8.17], [7.27, 1.16, 0.68], [3.63, 8.81, 10.55], [0.14, 1.5, 11.34], [6.47, 9.31, 9.32]], "Si": [[0.74, 1.62, 6.98], [10.23, 11.02, 7.21], [3.31, 8.48, 3.65]], "Te": [[11.06, 9.0, 9.88], [5.6, 10.33, 2.08], [2.7, 3.5, 10.36], [7.43, 0.37, 8.74], [11.33, 5.35, 5.67], [7.22, 7.21, 2.29], [4.95, 5.11, 8.59], [1.56, 0.31, 11.23], [1.22, 6.37, 8.78], [8.13, 4.4, 11.11], [4.01, 8.55, 8.69], [10.57, 3.52, 8.78], [5.51, 1.45, 0.12], [5.67, 0.5, 4.84], [8.51, 4.16, 3.51], [0.32, 7.07, 1.3], [8.06, 6.36, 7.62], [2.06, 0.52, 2.74], [5.52, 6.6, 5.2], [7.56, 8.62, 10.6], [3.72, 0.55, 7.49], [0.45, 8.36, 5.22], [2.5, 3.42, 4.82], [10.27, 1.08, 4.18], [6.97, 2.77, 6.68], [9.22, 0.16, 0.17], [5.32, 4.0, 2.62], [11.18, 3.62, 1.41], [8.98, 9.48, 4.32], [3.76, 7.43, 0.46]]}}, "density": {"method": "The volume that VASP's r²SCAN+rVV10 gave after the learned potential's quench.", "known_error": "It was 4% from the measured density (root mean square) in 45 oxide glasses and dense films.", "g_per_cm3": 5.35}, "thermal_conductivity": {"method": "Calculated by the harmonic theory of Allen and Feldman, in r²SCAN+rVV10 without spin, by our plane-wave PAW DFT code. That relaxed the cell's atoms again at its volume, to 0.003 eV/Å, and found its force constants by perturbation theory, at 500 eV and Γ. They were interpolated to 4×4×4 wavevectors, with the long-ranged forces of the Born charges. A mode's diffusivity sums its couplings to the others by the heat flux, and we gave that sum's delta function a Gaussian's standard deviation of 0.94 meV, which is four spacings of the lower half of the modes. The modes have Bose–Einstein statistics, and the structure is frozen at every temperature. Anharmonicity, the long free paths of sound waves, any electrons' heat and a film's interfaces are left out.", "known_error": "It usually reads low, and it failed its check on films. For about 55 bulk oxide glasses at room temperature, it gave a median 0.8 of the measured value, and 0.65 to 1.1 for eight in ten. About a quarter of those were measured as diffusivities, which we multiplied by our own heat capacities. For 19 oxide and nitride films the median was 0.8 too, but that range was 0.5 to 1.6, and it predicted the changes between one laboratory's films no better than assuming none. In–Zn and In–Ga–Zn oxides read 0.45 to 0.75, and no oxide of Hf or Zr could be checked. Other temperatures are nearly unchecked, and the cold values can be much lower still, as Si₃N₄'s was at 100 K.", "cautions": ["Some of these results are doubtful; see the notes after them."], "at_300_k_w_per_m_k": 0.485, "along_x_y_and_z_at_300_k_w_per_m_k": [0.497, 0.477, 0.483], "by_temperature_w_per_m_k": {"100 K": 0.291, "150 K": 0.367, "200 K": 0.42, "250 K": 0.458, "300 K": 0.485, "400 K": 0.52, "500 K": 0.54, "600 K": 0.552}, "notes_on_the_results": {"cautions": ["In this cell, some interpolated modes away from Γ are imaginary, and are left out."]}}, "dielectric_response": {"method": "Perturbation theory in r²SCAN+rVV10 by our DFT code, on a shifted 2×2×2 mesh, with the ions' part from the harmonic modes at Γ. One soft mode can dominate that part in a cell.", "known_error": "These weren't themselves checked against measurements. In 356 oxide cells both constants were a median 2% above those of a method in VASP, whose static constant erred by about 25% against measured oxides. That one was 1.6 to 1.8 times too high for five of nine films with much La or Zr, and only 0.4 to 0.6 of the four highest measured constants, those of Nb₂O₅, SrTa₂O₆, LaLuO₃ and a bismuth borate.", "electronic_dielectric_constant": 4.44, "static_dielectric_constant": 26.3, "mean_born_charges_e": {"O": -2.15, "Si": 3.88, "Te": 4.34}}, "run_times": ["r²SCAN+rVV10 relaxation, perturbation theory with a field and Allen–Feldman sums in our DFT code (99 atoms): 834 s on 16 vCPUs (AMD EPYC)."]}